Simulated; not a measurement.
{"formula": "Mn4As3", "space_group": "C2/m", "property": "magnetic ground state among collinear orders", "method": {"name": "r²SCAN", "program": "dft", "known_error": "On metals of V to Ni other than oxides and halides in our tests, it told rightly whether a magnet has a net moment or is an antiferromagnet in 82 of 96, made strong magnets' net moments 14% too large on average, and gave moments to 13 of 22 that have no magnetic order."}, "notes": ["The moments are spins alone, and a site's is that within a sphere whose radius is about 0.4 of its atom's shortest bond.", "A label such as Mn1 counts that element's sites, in the structure's order.", "Plain r²SCAN's moments in the antiferromagnetic metals that we tested were about right where the measured ones are large, but 1 to 2 μB too high where those are about 2 μB or less. Plain r²SCAN also gives moments, small or large, to many metals that have no magnetic order.", "r²SCAN's large moments on Mn made several metals' volumes over 5% too large in our tests."], "caution": "Some of these results are doubtful; see the notes after them.", "structure": {"cell": {"a": 13.679, "b": 3.69, "c": 9.554, "beta": 100.82}, "sites": [["Mn", "2a", 0, 0, 0], ["Mn", "2c", 0, 0, 0.5], ["Mn", "4i", 0.2221, 0, 0.1621], ["Mn", "4i", 0.3455, 0, 0.5526], ["Mn", "4i", 0.4343, 0, 0.2703], ["As", "4i", 0.0666, 0, 0.2762], ["As", "4i", 0.1843, 0, 0.6515], ["As", "4i", 0.3628, 0, 0.011]], "relaxed_in": "r²SCAN", "starting_structure": "a calculated one from the Materials Project"}, "values": {"magnetic_order": "antiferromagnetic", "kind_of_order_is_decided_in_this_method": false, "net_moment_μB_per_formula_unit": 0.0, "site_moments_μB": {"Mn1": [3.87, -3.87], "Mn2": [3.57, -3.57], "Mn3": [3.94, -3.94, 3.86, -3.86], "Mn4": [3.88, -3.88, 3.84, -3.84], "Mn5": [3.71, -3.71], "As1": [0.03, -0.03, 0.0], "As3": [0.09, -0.09]}, "list_of_orders": [{"order": "spins opposed in half of the Mn2–Mn5 pairs at 2.84 Å, all of the Mn3–Mn5 pairs at 2.85 Å, half of the Mn1–Mn3 pairs at 2.95 Å and none of the Mn1–Mn2 pairs at 4.88 Å", "energy_meV_per_magnetic_atom": -59}, {"order": "the ground state's order (spins opposed in half of the Mn2–Mn5 pairs at 2.84 Å, all of the Mn3–Mn5 pairs at 2.85 Å, none of the Mn1–Mn3 pairs at 2.95 Å and half of the Mn1–Mn2 pairs at 4.88 Å)", "energy_meV_per_magnetic_atom": -56}, {"order": "spins opposed in all of the Mn2–Mn5 pairs at 2.84 Å, all of the Mn3–Mn5 pairs at 2.85 Å, none of the Mn1–Mn3 pairs at 2.95 Å and none of the Mn1–Mn2 pairs at 4.88 Å", "energy_meV_per_magnetic_atom": -56}, {"order": "parallel spins", "energy_meV_per_magnetic_atom": 0}]}, "ground_state": {"method": "r²SCAN", "program": "dft", "energy_above_hull_meV_per_atom": null}, "notes_on_the_results": {"notes": ["By their coarse meshes of k-points, the list's energies can be several meV off.", "Learned potentials relaxed some other structures of this formula and put them higher, and DFT didn't calculate them, so one may still be lower.", "The magnetic order is undecided, since the lowest states are too close to rank with confidence. One of them has a net moment of 4.2 μB per formula unit, and the values are for another. Spins are opposed in half of the Mn2–Mn5 pairs at 2.88 Å and in all of the Mn3–Mn5 pairs at 2.89 Å.", "This is the lowest state found from 70 collinear starts. The list's distances and energies, per Mn, are from rougher runs with fewer k-points, on the structure relaxed from parallel spins. With the two compared states relaxed and with the full k-points, this state lies 83 meV per Mn below parallel spins. The order that is lowest in the list ends 7.5 meV per Mn above this one. The list leaves out further states, from −55 up.", "By our own fit to the orders' energies, the couplings compete. So a non-collinear order, which this search leaves out, may be lower.", "In its magnetic order, a distortion shifts atoms by up to 0.04 Å, which is averaged out in the structure that is given."]}}